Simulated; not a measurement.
{"formula": "ZrNi2Au", "space_group": "I-4m2", "property": "relaxed structure and formation energy", "method": {"name": "r²SCAN", "program": "our DFT code", "known_error": "On alloys and other crystals with few anions or none in our tests, it missed measured formation enthalpies by 0.05 eV per atom and volumes by 1.5% on average. Its competing phases and elements may have used any of our builds. Put on one zero, their energies agreed within 0.13 meV per atom in nine of ten, but about one magnetic run in fifty ended in another state."}, "notes": ["A learned potential took the relaxation's first steps, and DFT finished it. No distortion of lower symmetry was looked for, except any that an order of spins or orbitals brings, so the crystal may be unstable against one.", "The values with spin–orbit coupling rest on a further run, with no atom moved. All the others leave it out. In our tests on six compounds, our DFT code and VASP differed by 0.01 eV per atom on average in the coupling's effect on the formation energy.", "The hull is built from a list of measured and predicted phases of these elements, in the same method. Most of those were relaxed by a learned potential and then loosely by DFT, which in a few left the potential's cell as it was.", "In our tests the cohesive energies of 22 transition metals missed by 0.4 eV per atom on average, and a compound carries its elements' errors in proportion.", "The states at the Fermi level are averaged over about 0.1 eV.", "A label such as Ni1 counts that element's sites, in the structure's order.", "The formation energy is relative to ω-Zr (lower in r²SCAN than its usual form), ferromagnetic fcc Ni and fcc Au.", "Our list of phases has no other structure of this formula, so none was compared."], "values": {"formation_energy_eV_per_atom": -0.418, "energy_above_hull_meV_per_atom": 79, "cohesive_energy_eV_per_atom": 5.02, "band_gap_eV": 0.0, "states_at_fermi_level_per_eV_per_atom": 0.3, "unenhanced_sommerfeld_coefficient_mJ_per_K2_per_mol_of_atoms": 0.7, "density_g_per_cm3": 11.51, "volume_Å3_per_atom": 14.63, "magnetic_order": "none", "formation_energy_with_spin_orbit_eV_per_atom": -0.44, "band_gap_with_spin_orbit_eV": 0.0, "states_at_fermi_level_with_spin_orbit_per_eV_per_atom": 0.3, "dimensions_of_bonding": 3, "is_polar": false, "nearest_neighbours_Å": {"Ni–Au": 2.66, "Zr–Ni": 2.66}, "neighbours": {"Zr": "8 Ni (4 at 2.66 and 4 at 2.79 Å) and 4 Au at 2.79 Å [cuboctahedron]", "Ni1": "4 Zr at 2.66 Å, 4 Ni at 2.79 Å and 4 Au at 2.79 Å [cuboctahedron]", "Ni2": "4 Au at 2.66 Å, 4 Zr at 2.79 Å and 4 Ni at 2.79 Å [cuboctahedron]", "Au": "8 Ni (4 at 2.66 and 4 at 2.79 Å) and 4 Zr at 2.79 Å [cuboctahedron]"}, "shortest_distances_of_other_pairs_Å": {"Zr–Zr": 3.76, "Au–Au": 3.76}, "lowest_mixture_of_other_formulas": [{"formula": "ZrNi3", "space_group": "P6_3/mmc", "share_of_atoms": 0.4, "formation_energy_eV_per_atom": -0.441, "structure_is_from": "the Materials Project"}, {"formula": "ZrAu2", "space_group": "I4/mmm", "share_of_atoms": 0.3, "formation_energy_eV_per_atom": -0.637, "structure_is_from": "the Materials Project"}, {"formula": "ZrNi4Au", "space_group": "F-43m", "share_of_atoms": 0.3, "formation_energy_eV_per_atom": -0.429, "structure_is_from": "Alexandria"}], "energy_above_that_mixture_meV_per_atom": 79}, "structure": {"cell": {"a": 3.764, "c": 8.264}, "sites": [["Zr", "2a", 0, 0, 0], ["Ni", "2b", 0, 0, 0.5], ["Ni", "2c", 0, 0.5, 0.25], ["Au", "2d", 0, 0.5, 0.75]], "relaxed_in": "r²SCAN", "before_relaxation": {"source": "a calculated one from the Alexandria database", "space_group": "I-4m2", "cell": {"a": 3.8, "c": 8.374}, "sites": [["Zr", "2a", 0, 0, 0], ["Ni", "2b", 0, 0, 0.5], ["Ni", "2c", 0, 0.5, 0.25], ["Au", "2d", 0, 0.5, 0.75]]}}, "notes_on_the_results": {"notes": ["No lower state came from starting with parallel or opposed spins."]}, "run_times": {"relaxation_and_ground_state": ["The learned potential PET-OMat, first guess at the structure, which DFT may not use (4 atoms): 8 s on 4 vCPUs (AMD EPYC).", "Our DFT code, r²SCAN single point, 8 runs: from 5 s (4 atoms, 147 k-points, spin-polarised) to 34 s (8 atoms, 300 k-points, spin-polarised, light settings) on 4 vCPUs (Intel Xeon), summing to 1.9 min.", "Our DFT code, r²SCAN relaxation (4 atoms, 600 k-points, 5 steps): 19 s on 4 vCPUs (Intel Xeon).", "Our DFT code, r²SCAN relaxation (4 atoms, 3,888 k-points, 5 steps): 11 s on 16 vCPUs (AMD EPYC).", "Our DFT code, r²SCAN single point with band energies (4 atoms, 864 k-points, bands at 336 k-points): 12 s on 4 vCPUs (AMD EPYC).", "Our DFT code, r²SCAN single point with density of states (4 atoms, 3,087 k-points): 29 s on 4 vCPUs (Intel Xeon).", "Our DFT code, r²SCAN+SOC single point with density of states (4 atoms, 3,087 k-points): 24 s on 16 vCPUs (AMD EPYC).", "Together these used 22 vCPU-minutes."]}}